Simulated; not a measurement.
{"formula": "MnAlSi", "space_group": "I4mm", "property": "shifts of the vibrations at Γ with pressure", "method": {"name": "harmonic modes at Γ, from force constants by perturbation theory in r²SCAN, in cells with 2% less and more volume, with the shape and atoms relaxed", "program": "The DFT code, with our own scripts for the modes and their slopes", "known_error": "In our tests on 14 insulators without moments, half of 62 measured slopes, all under 10 cm⁻¹ per GPa, were met within 0.4, and nine in ten within 1.1."}, "notes": ["A Grüneisen parameter is −d ln ν/d ln V, and a slope is that times the frequency over the bulk modulus, both at zero pressure and 0 K.", "Polar modes are taken at their transverse frequencies.", "In our tests, two codes' Grüneisen parameters differed by up to 0.15 for lines above 170 cm⁻¹, and mostly by up to 0.4 for those from 90 to 150, and none under 90 was compared.", "The remaining notes are on the crystal's structure and ground state.", "In an intermetallic compound, boride, carbide or silicide of a transition metal, the gap in r²SCAN can be too wide as well as too narrow."], "values": {"highest_mode_slope_cm-1_per_GPa": 3.5, "highest_mode_gruneisen_parameter": 1.3, "least_gruneisen_parameter_of_modes_from_50_cm-1": 1.3, "modes": [{"frequency_cm-1": 314, "symmetry": "E", "allowed_in": "Raman and infrared", "gruneisen_parameter": 1.78, "slope_cm-1_per_GPa": 3.0, "kinetic_energy_and_motion": "Mn 46%, Al 45%"}, {"frequency_cm-1": 319, "symmetry": "A1", "allowed_in": "Raman and infrared", "gruneisen_parameter": 1.64, "slope_cm-1_per_GPa": 2.8, "kinetic_energy_and_motion": "Mn 50%, Si 26%, Al 24%; stretches Mn–Si"}, {"frequency_cm-1": 360, "symmetry": "E", "allowed_in": "Raman and infrared", "gruneisen_parameter": 1.69, "slope_cm-1_per_GPa": 3.2, "kinetic_energy_and_motion": "Si 66%, Al 30%; stretches Al–Si and Mn–Si"}, {"frequency_cm-1": 512, "symmetry": "A1", "allowed_in": "Raman and infrared", "gruneisen_parameter": 1.3, "slope_cm-1_per_GPa": 3.5, "kinetic_energy_and_motion": "Al 52%, Si 48%; stretches Al–Si"}], "bulk_modulus_GPa": 188, "percent_change_of_axes_for_1_percent_of_volume": {"a": 0.32, "c": 0.36}}, "structure": {"cell": {"a": 2.998, "c": 7.925}, "sites": [["Mn", "2a", 0, 0, 0], ["Al", "2a", 0, 0, 0.3272], ["Si", "2a", 0, 0, 0.6419]], "relaxed_in": "r²SCAN", "starting_structure": "a calculated one from the Alexandria database"}, "ground_state": {"method": "r²SCAN", "program": "dft", "energy_above_hull_meV_per_atom": 30, "magnetic_order": "none"}, "notes_on_the_results": {"notes": ["A separate calculation of its harmonic spectrum, by frozen waves, found no imaginary mode at its own wavevectors.", "The remaining notes are on the crystal's structure and ground state.", "The crystal lies 30 meV per atom above another structure of this formula, one from our own calculations in space group P4/nmm."]}, "run_times": {"this_property": ["r²SCAN relaxation in a fixed cell, 5 runs (3 atoms, 1,125 k-points): from 5 s (1 step) to 9 s (3 steps) on 4 vCPUs (AMD EPYC), summing to 35 s.", "r²SCAN DFPT Γ-point phonons with their ground state, 3 runs (3 atoms, 800 k-points): 12 to 13 s each on 4 vCPUs (AMD EPYC), summing to 38 s.", "Together these used 4.9 vCPU-minutes."]}}